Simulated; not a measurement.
{"formula": "C14H7NaO8", "space_group": "P-1", "property": "refractive index and optical absorption", "method": {"name": "r²SCAN+rVV10 by independent particles, moved to HSE06's gap, without excitons, local fields, phonons or spin–orbit coupling", "program": "dft", "known_error": "In our tests on 54 crystals with direct gaps over 1.2 eV, it missed the refractive index measured below the gap by 3% on average, while Abbe numbers were about a quarter too high, and absorption near the edge was often only half the measured."}, "notes": ["Local fields would lower the index and the absorption most for light polarised perpendicular to its layers. In our tests on four layered semiconductors, that index less the one within the layers was 0.2 to 0.6 too high, so a large birefringence may be half the real one, and a small one many times too small or of the wrong sign.", "The onsets share the error of HSE06's gap. In our tests on 150 semiconductors to which it gave 1 to 4 eV, HSE06 missed the measured gap by 0.3 eV on average, and was up to about 1 eV too narrow in ionic ones.", "Coordinates of k are in the reciprocal axes of the conventional cell.", "The remaining notes are on the crystal's structure and ground state.", "The gap in r²SCAN+rVV10 is typically 20 to 30% too narrow, by our tests."], "caution": "The crystal's structure or ground state is in some doubt; see the notes after the results.", "structure": {"cell": {"a": 7.838, "b": 9.199, "c": 9.199, "alpha": 97.91, "beta": 106.5, "gamma": 111.55}, "sites": [["Na", "2i", 0.2436, 0.0207, 0.0942], ["H", "2i", 0.1028, 0.0754, 0.8061], ["H", "2i", 0.1282, 0.2246, 0.9328], ["H", "2i", 0.1396, 0.6761, 0.1676], ["H", "2i", 0.1647, 0.8883, 0.3841], ["H", "2i", 0.335, 0.2499, 0.6755], ["H", "2i", 0.3668, 0.4597, 0.8961], ["H", "2i", 0.5178, 0.8738, 0.1037], ["C", "2i", 0.2035, 0.4179, 0.1954], ["C", "2i", 0.174, 0.666, 0.2875], ["C", "2i", 0.2067, 0.5346, 0.3207], ["C", "2i", 0.1874, 0.7838, 0.4085], ["C", "2i", 0.2456, 0.5149, 0.4747], ["C", "2i", 0.2714, 0.2604, 0.3801], ["C", "2i", 0.2746, 0.3779, 0.5055], ["C", "2i", 0.2394, 0.7748, 0.5624], ["C", "2i", 0.2627, 0.6365, 0.6001], ["C", "2i", 0.3164, 0.3574, 0.6555], ["C", "2i", 0.3071, 0.6118, 0.7533], ["C", "2i", 0.3334, 0.4752, 0.7784], ["C", "2i", 0.2815, 0.9244, 0.6819], ["C", "2i", 0.3291, 0.7296, 0.8954], ["O", "2i", 0.0603, 0.1073, 0.8912], ["O", "2i", 0.1507, -0.0281, 0.6678], ["O", "2i", 0.1993, 0.7702, 0.9044], ["O", "2i", 0.1854, 0.4284, 0.0626], ["O", "2i", 0.2311, 0.2857, 0.2314], ["O", "2i", 0.3095, 0.1463, 0.3926], ["O", "2i", 0.457, -0.004, 0.7845], ["O", "2i", 0.5012, 0.7809, 1.0075]], "relaxed_in": "r²SCAN+rVV10", "starting_structure": "a measured one from the Crystallography Open Database"}, "values": {"refractive_index_at_long_wavelengths": 1.91, "electronic_permittivity": 3.64, "refractive_index_at_589_nm": 2.04, "refractive_index_at_589_nm_by_polarisation": {"at 34° from a": 1.6, "at 42° from c": 2.11, "at 46° from b": 2.35}, "birefringence_at_long_wavelengths": 0.542, "birefringence_at_589_nm": 0.753, "abbe_number": 6.2, "onset_of_direct_absorption_at_1_per_μm_eV": 2.95, "onset_above_band_gap_eV": 0.24, "onset_of_direct_absorption_at_10_per_μm_eV": 3.02, "direct_absorption_at_589_nm_per_μm": 0, "efficiency_of_an_ideal_solar_cell_0.5_μm_thick_by_direct_absorption_percent": 5.6}, "ground_state": {"method": "r²SCAN+rVV10", "program": "dft", "energy_above_hull_meV_per_atom": 170, "magnetic_order": "none"}, "notes_on_the_results": {"notes": ["Every transition is moved up by 0.64 eV, which makes the least direct gap 2.77 eV, as in HSE06. The band gap in HSE06 is 2.71 eV, and without phonons nothing is absorbed between the two.", "The transition across r²SCAN+rVV10's least direct gap, at the zone-boundary point k = (0.5, 0, −0.5), is forbidden or nearly so: its Kane energy 2|p|²/m is under 0.01 eV. The first transition at that point whose mean Kane energy is 1 eV or more lies 2.41 eV higher.", "Some polarisation reaches 1 per μm at 2.89 eV, and each has done so by 3.46 eV. But they don't all reach it at once until 3.80 eV.", "Up to 10 eV, the mean ε₂, smoothed by 0.1 eV, has 7 peaks, of which the lowest in energy and the most prominent are 5.4 at 3.2 eV, 2.4 at 4.0 eV, 3.6 at 5.9 eV and 2.1 at 8.0 eV.", "Sunlight (AM1.5G) offers 3.9 mA/cm² above the band gap of 2.71 eV, of which a film 500 nm thick on a mirror, with no reflection at its front, absorbs 2.5 by direct transitions. With only the radiative loss of a perfect absorber with that gap, a film's efficiency would be 5.6%.", "The remaining notes are on the crystal's structure and ground state.", "The crystal's relaxation moved far from the starting structure.", "Its volume ends 7% smaller than in the measured structure from which it began. The calculation leaves out thermal and zero-point expansion."]}, "run_times": {"this_property": ["HSE06 single point with band energies (60 atoms, 3×3×3 k-mesh, bands at 7 k-points): 38 s on 32 vCPUs (AMD EPYC).", "r²SCAN+rVV10 single point with independent-particle optics (60 atoms, 36 k-points, 261 bands, k·p interpolation between the k-points): 69 s on 16 vCPUs (AMD EPYC).", "r²SCAN+rVV10 single point with independent-particle optics (60 atoms, 36 k-points, 1 k-point for the optics, 77 empty bands): 38 s on 16 vCPUs (AMD EPYC).", "Together these used 49 vCPU-minutes."]}}